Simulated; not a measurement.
{"formula": "NiMn2Te4", "space_group": "Fd-3m", "property": "magnetocrystalline anisotropy and orbital moments", "method": {"name": "r²SCAN with spin–orbit coupling, by second variation with a local stand-in for r²SCAN's exchange–correlation kernel in the spins' response", "program": "dft", "known_error": "We haven't tested its orbital moments against measurements."}, "notes": ["In the calculated order, spins are parallel out to 3.96 Å, and opposed in all of the Mn–Ni pairs at 4.64 Å and in none of the Ni–Ni pairs at 4.85 Å. The real crystal's pattern can be another.", "Orbital moments are means over a site's atoms, within atomic spheres, in second variation, and positive where parallel to the atom's spin.", "The finest k-mesh has 125 points, with 191 empty bands and a smearing of 0.1 eV.", "The remaining notes are on the crystal's structure and ground state.", "r²SCAN can give a metal moments that are too large, or that the real one lacks, and can choose the wrong order."], "structure": {"origin_choice": 2, "cell": {"a": 11.194}, "sites": [["Ni", "8a", 0.125, 0.125, 0.125], ["Mn", "16d", 0.5, 0.5, 0.5], ["Te", "32e", 0.253, 0.253, 0.253]], "relaxed_in": "r²SCAN", "starting_structure": "a calculated one from the Alexandria database"}, "values": {"anisotropy_constant_MJ_per_m3": null, "spin_magnetisation_T": 0.42, "orbital_moments_μB": {"spins along a": {"Ni": 0.083, "Mn": 0.04, "Te": 0.012}}}, "ground_state": {"method": "r²SCAN", "program": "dft", "energy_above_hull_meV_per_atom": 68, "magnetic_order": "ferrimagnetic"}, "notes_on_the_results": {"notes": ["Spin–orbit coupling is added to the collinear state by second variation. In r²SCAN the spin moments within atomic spheres are Ni −0.83, Mn 3.92, Te −0.13 μB.", "The crystal and its order are cubic, so to second order in the coupling no direction is favoured. The fourth-order constant that is left isn't calculated. In a metal it is usually some hundredths of a MJ/m³, but can be much more where an atom has a large orbital moment."]}, "run_times": {"this_property": ["r²SCAN single point with force-theorem magnetic anisotropy (14 atoms, 5×5×5 k-mesh, spin-polarised): 2.5 min on 4 vCPUs (Intel Xeon)."]}}